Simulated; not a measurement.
{"formula": "BiGa3(BO3)4", "space_group": "R32", "property": "refractive index and optical absorption", "method": {"name": "r²SCAN with spin–orbit coupling, by independent particles, with the shift that would give HSE06's gap without the coupling, and without excitons, local fields or phonons", "program": "dft", "known_error": "In our tests it missed 15 measured gaps of compounds of Tl, Pb or Bi by 0.4 eV on average, mostly too low, and eight refractive indices were 4% too high."}, "notes": ["Each transition is smeared by 0.1 eV, which limits how well an onset is placed.", "The remaining notes are on the crystal's structure and ground state.", "With spin–orbit coupling a gap in r²SCAN is usually too narrow, so it needn't be nearer the real one than the gap without."], "structure": {"cell": {"a": 9.512, "c": 7.479}, "sites": [["Bi", "3a", 0, 0, 0], ["Ga", "9d", 0.5529, 0, 0], ["B", "3b", 0, 0, 0.5], ["B", "9e", 0.4455, 0, 0.5], ["O", "9e", 0.5905, 0, 0.5], ["O", "9e", 0.8545, 0, 0.5], ["O", "18f", 0.0285, 0.2165, 0.1867]], "relaxed_in": "r²SCAN", "starting_structure": "a calculated one from the Alexandria database"}, "values": {"refractive_index_at_long_wavelengths": 1.91, "electronic_permittivity": 3.66, "refractive_index_at_589_nm": 1.95, "refractive_index_at_589_nm_by_polarisation": {"across c": 1.98, "along c": 1.9}, "birefringence_at_long_wavelengths": 0.077, "birefringence_at_589_nm": 0.083, "abbe_number": 33, "onset_of_direct_absorption_at_1_per_μm_eV": 4.38, "onset_above_band_gap_eV": 0.0, "onset_of_direct_absorption_at_10_per_μm_eV": 4.53, "direct_absorption_at_589_nm_per_μm": 0, "efficiency_of_an_ideal_solar_cell_0.5_μm_thick_by_direct_absorption_percent": 0.0}, "ground_state": {"method": "r²SCAN", "program": "dft", "energy_above_hull_meV_per_atom": 8, "magnetic_order": "none"}, "notes_on_the_results": {"notes": ["Every transition is moved up by 0.82 eV, which without the coupling would make the least direct gap 5.60 eV, as in HSE06. The coupling narrows r²SCAN's least direct gap by 1.22 eV, to 3.55 eV, which the shift makes 4.38 eV. The band gap is taken as 4.38 eV too, since the change in r²SCAN's would leave the one in HSE06 at 4.40 eV, above that direct gap.", "All polarisations reach 1 per μm together, at 4.38 eV.", "Up to 11 eV, the mean ε₂, smoothed, has peaks of 1.6 at 4.9 eV, 4.0 at 8.8 eV and 3.5 at 10.1 eV.", "Without the coupling, by the same functional and shift, absorption would reach 1 per μm at 5.60 eV, which is 0.17 eV above its band gap of 5.43 eV; the spread between polarisations would be 0.10 eV; the index at 589 nm would be 1.92; the Abbe number would be 42.5; a film's efficiency would be 0.0%.", "The remaining notes are on the crystal's structure and ground state.", "Without spin–orbit coupling, a wide gap in r²SCAN of an oxide of Bi is typically within about 10% of the measured edge of absorption."]}, "run_times": {"this_property": ["r²SCAN single point (20 atoms, 54 k-points): 11 s on 4 vCPUs (AMD EPYC).", "HSE06 single point with band energies (20 atoms, 3×3×3 k-mesh, bands at 5 k-points): 28 s on 16 vCPUs (AMD EPYC).", "r²SCAN+SOC single point with band energies (20 atoms, 54 k-points, with a search for the band edges over many further k-points): 16 s on 16 vCPUs (AMD EPYC).", "r²SCAN+SOC single point with independent-particle optics (20 atoms, 100 k-points, 6,400-point k-mesh for the optics, 98 empty bands): 35 min on 32 vCPUs (AMD EPYC).", "r²SCAN single point with independent-particle optics (20 atoms, 100 k-points, 6,400-point k-mesh for the optics, 49 empty bands): 4.8 min on 16 vCPUs (AMD EPYC).", "r²SCAN single point with independent-particle optics (20 atoms, 100 k-points, 49 empty bands): 5.7 min on 4 vCPUs (AMD EPYC).", "Together these used 20 vCPU-hours."]}}